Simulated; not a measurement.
{"formula": "Sc3CoRu2Sn3", "space_group": "P-62m", "property": "relaxed structure and formation energy", "method": {"name": "r²SCAN", "program": "dft", "known_error": "On magnetic metals in our tests, it missed measured formation enthalpies by 0.08 eV per atom and volumes by 2% on average. Its competing phases and elements may have used any of our builds. Put on one zero, their energies agreed within 0.13 meV per atom in nine of ten, but about one magnetic run in fifty ended in another state."}, "notes": ["A learned potential took the relaxation's first steps, and DFT finished it. No distortion of lower symmetry was looked for, except any that an order of spins or orbitals brings, so the crystal may be unstable against one.", "The values with spin–orbit coupling rest on a further run, with no atom moved and the spins started along c. All the others leave it out.", "The hull is built from a list of measured and predicted phases of these elements, in the same method. Most of those were relaxed by a learned potential and then loosely by DFT, which in a few left the potential's cell as it was.", "In our tests the cohesive energies of 22 transition metals missed by 0.4 eV per atom on average, and a compound carries its elements' errors in proportion.", "The states at the Fermi level are averaged over about 0.1 eV.", "Our list of phases has no other structure of this formula, so none was compared.", "r²SCAN puts the magnetic metals Cr, Fe and Co too low in energy beside many of their compounds, so one that has been made can seem unstable, most of all where that element is among its competing phases. In our tests, the formation energies of CoSb, Co₂P, Zr₂Co, HfCo₂, FeGe, FeSi and Cr₃Si lay about 0.1 to 0.2 eV per atom above measured ones, but those of Pt's alloys with Cr or Fe (CrPt₃, FePt, FePt₃ and Fe₃Pt) lay about as far below. r²SCAN puts grey tin, the reference for Sn, about 0.1 eV per atom too far below white tin, the metal (against the real difference in Mehl et al., arXiv:2010.07168). So a metal's formation energy can be about 0.1 eV too high for each Sn atom, as our fit to measured intermetallics also finds, with a wide scatter. That changes its energy above the hull only where elemental Sn is a competing phase.", "r²SCAN can give a metal moments that are too large, or that the real one lacks, and can choose the wrong order."], "values": {"formation_energy_eV_per_atom": -0.526, "energy_above_hull_meV_per_atom": 70, "cohesive_energy_eV_per_atom": 4.88, "band_gap_eV": 0.0, "states_at_fermi_level_per_eV_per_atom": 0.6, "unenhanced_sommerfeld_coefficient_mJ_per_K2_per_mol_of_atoms": 1.4, "density_g_per_cm3": 7.67, "volume_Å3_per_atom": 18.1, "magnetic_order": "ferromagnetic", "kind_of_order_is_decided_in_this_method": true, "net_moment_μB_per_formula_unit": 1.02, "formation_energy_with_spin_orbit_eV_per_atom": -0.526, "band_gap_with_spin_orbit_eV": 0.0, "states_at_fermi_level_with_spin_orbit_per_eV_per_atom": 0.61, "dimensions_of_bonding": 3, "is_polar": false, "nearest_neighbours_Å": {"Co–Sn": 2.62, "Ru–Sn": 2.76, "Sc–Ru": 2.85}, "neighbours": {"Sc": "4 Ru at 2.85 Å, 1 Co at 2.94 Å, 6 Sn (2 at 3.03 and 4 at 3.10 Å) and 2 Sc at 3.36 Å", "Co": "6 Sn at 2.62 Å and 3 Sc at 2.94 Å", "Ru": "3 Sn at 2.76 Å, 6 Sc at 2.85 Å and 2 Ru at 3.36 Å", "Sn": "2 Co at 2.62 Å, 2 Ru at 2.76 Å, 6 Sc (2 at 3.03 and 4 at 3.10 Å) and 2 Sn at 3.36 Å"}, "shortest_distances_of_other_pairs_Å": {"Co–Co": 3.36}, "lowest_mixture_of_other_formulas": [{"formula": "ScRuSn", "space_group": "I4/mmm", "share_of_atoms": 0.667, "formation_energy_eV_per_atom": -0.657, "structure_is_from": "OQMD"}, {"formula": "ScCo2Sn", "space_group": "Fm-3m", "share_of_atoms": 0.222, "formation_energy_eV_per_atom": -0.364, "structure_is_from": "the Materials Project"}, {"formula": "ScSn", "space_group": "I4_1/amd", "share_of_atoms": 0.111, "formation_energy_eV_per_atom": -0.695, "structure_is_by_analogy": true}], "energy_above_that_mixture_meV_per_atom": 70}, "structure": {"cell": {"a": 7.478, "c": 3.363}, "sites": [["Sc", "3f", 0.3932, 0, 0], ["Co", "1a", 0, 0, 0], ["Ru", "2d", "1/3", "2/3", 0.5], ["Sn", "3g", 0.7309, 0, 0.5]], "relaxed_in": "r²SCAN", "before_relaxation": {"source": "a calculated one from the Alexandria database", "space_group": "P-62m", "cell": {"a": 7.462, "c": 3.43}, "sites": [["Sc", "3f", 0.3944, 0, 0], ["Co", "1a", 0, 0, 0], ["Ru", "2d", "1/3", "2/3", 0.5], ["Sn", "3g", 0.7348, 0, 0.5]]}}, "notes_on_the_results": {"notes": ["The formation energy is relative to hcp Sc (ferromagnetic in r²SCAN, unlike the real metal; the moments lower that metal by about 40 meV per Sc atom), ferromagnetic fcc Co (lower in r²SCAN than its usual form), hcp Ru and grey Sn."]}, "run_times": {"relaxation_and_ground_state": ["The learned potential PET-OMat, first guess at the structure, which DFT may not use (9 atoms): 8 s on 4 vCPUs (Intel Xeon).", "r²SCAN single point, 7 runs (9 atoms): from 14 s (63 k-points, spin-polarised) to 54 s (735 k-points, spin-polarised) on 4 vCPUs (AMD EPYC), summing to 3.8 min.", "r²SCAN single point, 4 runs (spin-polarised): from 41 s (36 atoms, 81 k-points, light settings) to 2.1 min (36 atoms, 144 k-points, light settings) on 16 vCPUs (AMD EPYC), summing to 4.5 min.", "r²SCAN relaxation, 4 runs (spin-polarised): from 15 s (9 atoms, 275 k-points, 4 steps) to 61 s (18 atoms, 360 k-points, 5 steps) on 16 vCPUs (AMD EPYC), summing to 2.3 min.", "r²SCAN single point, 2 runs (18 atoms, spin-polarised, light settings): 51 s (162 k-points) and 65 s (216 k-points) on 16 vCPUs (AMD EPYC).", "r²SCAN single point with band energies (9 atoms, 720 k-points, bands at 144 k-points, spin-polarised): 30 s on 16 vCPUs (AMD EPYC).", "r²SCAN single point with density of states (9 atoms, 144 k-points, 1,152-point k-mesh for the density of states, spin-polarised): 16 s on 16 vCPUs (AMD EPYC).", "r²SCAN+SOC single point with density of states (9 atoms, 144 k-points, 1,152-point k-mesh for the density of states): 23 s on 16 vCPUs (AMD EPYC).", "Together these used 2.9 vCPU-hours."]}}